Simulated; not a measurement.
{"formula": "Ti4ZnC2As", "space_group": "P-6m2", "property": "orbital make-up of the electronic states", "method": {"name": "r²SCAN, with Löwdin's projections of the states", "program": "our DFT code", "known_error": "In our tests on 61 crystals, our DFT code and VASP agreed within 0.05 eV on a centre and 1 point on a share nine times in ten, but another choice of orbitals often changes a share by 10 to 60% of itself, and typically moves a centre by 0.1 eV, or by 0.3 for an early metal's d and 0.7 for a metal's p."}, "notes": ["Our DFT code projects the states on free atoms' orbitals, made orthogonal by Löwdin's method, and our own script averages over energy, so counts and shares are approximate.", "A shell's centre is the mean energy of the middle 80% of its filled states, over all its element's atoms, and its marks are the means around their 10% and 90% points. Its count includes its share of the bonds, so a formally empty shell has one too.", "In our tests against measurement (in arXiv:1505.05245 and arXiv:2007.11150), r²SCAN put the d states of Zn and Cd 1.6 to 3.2 eV too high.", "Energies are from the Fermi level, and states are counted down to −17 eV. A shell may have gaps between its marks, so its centre is a mean and needn't be a level. Weight in a distant band can pull a mark far out, and the centre too.", "Densities of states are of both spins, and are converged to about 5%, except beside narrow peaks and in dips. Those at the Fermi level are averaged over about 0.1 eV, so beside a steep edge they take in its tail.", "The rest of the states lies in shells that aren't named, such as most elements' outer s, or in no orbital, as between the atoms. Most metals' empty p shells aren't projected on, so their neighbours' counts and shares take in part of that weight."], "structure": {"cell": {"a": 3.117, "c": 12.841}, "sites": [["Ti", "2g", 0, 0, 0.3507], ["Ti", "2h", "1/3", "2/3", 0.173], ["Zn", "1a", 0, 0, 0], ["C", "2i", "2/3", "1/3", 0.2603], ["As", "1d", "1/3", "2/3", 0.5]], "relaxed_in": "r²SCAN", "starting_structure": "a calculated one from the Open Quantum Materials Database"}, "values": {"filled_shells": {"Ti 3d": {"electrons_per_atom": 2.9, "centre_eV": -2.34, "lower_mark_eV": null, "upper_mark_eV": -0.3}, "Zn 3d": {"electrons_per_atom": 10.0, "centre_eV": -6.76, "lower_mark_eV": -7.0, "upper_mark_eV": -6.6}, "C 2p": {"electrons_per_atom": 3.4, "centre_eV": -3.4, "lower_mark_eV": -4.9, "upper_mark_eV": -2.5}, "As 4s": {"electrons_per_atom": 1.6, "centre_eV": -11.46, "lower_mark_eV": -13.3, "upper_mark_eV": -7.9}, "As 4p": {"electrons_per_atom": 3.7, "centre_eV": -3.67, "lower_mark_eV": -6.4, "upper_mark_eV": -0.9}}, "states_at_the_fermi_level_per_eV_per_atom": 0.71, "mean_states_per_eV_per_atom_in_ranges_from_the_fermi_level": {"−1.5 to 0 eV": 0.53, "−0.3 to 0 eV": 0.71, "0 to 0.3 eV": 0.49, "0 to 1.5 eV": 0.48}, "shares_at_the_fermi_level_percent": {"Ti 3d": 71, "As 4p": 15, "C 2p": 4, "the rest": 9}, "states_at_the_fermi_level_per_eV_per_atom_of_its_element": {"Ti 3d": 1.01, "Zn 3d": 0.02, "C 2p": 0.12, "As 4s": 0.016, "As 4p": 0.86}}, "ground_state": {"method": "r²SCAN", "program": "our DFT code", "energy_above_hull_meV_per_atom": 104, "magnetic_order": "none"}, "notes_on_the_results": {"notes": ["Part of Ti 3d lies far down, among the s bands, which pull its lower mark down to −6.8 eV, so that isn't given as a value.", "Within 1.5 eV of the Fermi level the density of states, per eV and atom and averaged over about 0.1 eV, is highest (0.88) at −0.70 eV. It stays above half of that from −0.93 to +0.18 eV. Within 1.5 eV of the Fermi level it is lowest (0.17) at the lower end of that range."]}, "run_times": {"this_property": ["Our DFT code, r²SCAN single point with density of states (8 atoms, 507 k-points, 2,880-point k-mesh for the density of states): 53 s on 4 vCPUs (Intel Xeon)."]}}